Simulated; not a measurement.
{"formula": "C12H6KN4O2S", "space_group": "P2_1/m", "property": "electric field gradients and quadrupole couplings", "method": {"name": "r²SCAN+rVV10", "program": "dft", "known_error": "In our tests on 74 crystals, none a known magnet or with a U, 83 quadrupole couplings lay typically 10% from the measured ones, but small ones can be far off, and in four salts with nearly degenerate d orbitals Fe's Mössbauer splittings were mostly 1.6 to 3 times too large."}, "notes": ["The gradients are for atoms at rest. Vzz is the tensor's principal value of largest size. A coupling is the size of eQVzz/h, for the isotope's tabulated quadrupole moment Q (Stone, IAEA, INDC(NDS)-0833, 2021). A site's number counts its element's sites in the structure's order.", "The gradients are those of the magnetic state, whose order, uneven filling of the orbitals or slight distortion can give a site a gradient or an asymmetry that the structure's symmetry forbids. Where it makes a site's atoms differ, the largest is given. An NQR line leaves out the hyperfine field of that order, which would split it.", "Our tests had no ²H, and no ¹⁴N in a molecule. Where water or a CH₃, NH₃ or NH₄ group turns, a measured coupling is an average, and can be far smaller.", "The remaining notes are on the crystal's structure and ground state.", "r²SCAN+rVV10 can choose the wrong magnetic order, or give one to a crystal that really has none."], "caution": "The crystal's structure or ground state is in some doubt; see the notes after the results.", "values": {"sites": {"K": {"Vzz_1e21_V_per_m2": -1.95, "asymmetry": 0.03, "isotope": "39K", "quadrupole_coupling_size_MHz": 2.84, "highest_NQR_line_MHz": 1.42}, "C1": {"Vzz_1e21_V_per_m2": 3.28, "asymmetry": 0.62}, "C2": {"Vzz_1e21_V_per_m2": 3.04, "asymmetry": 0.08}, "C3": {"Vzz_1e21_V_per_m2": 2.28, "asymmetry": 0.56}, "C4": {"Vzz_1e21_V_per_m2": 3.43, "asymmetry": 0.19}, "C5": {"Vzz_1e21_V_per_m2": 2.91, "asymmetry": 0.52}, "C6": {"Vzz_1e21_V_per_m2": 2.33, "asymmetry": 0.58}, "C7": {"Vzz_1e21_V_per_m2": 2.18, "asymmetry": 0.33}, "C8": {"Vzz_1e21_V_per_m2": 3.08, "asymmetry": 0.09}, "C9": {"Vzz_1e21_V_per_m2": 2.25, "asymmetry": 0.31}, "C10": {"Vzz_1e21_V_per_m2": 2.42, "asymmetry": 0.75}, "C11": {"Vzz_1e21_V_per_m2": 3.85, "asymmetry": 0.13}, "C12": {"Vzz_1e21_V_per_m2": 2.41, "asymmetry": 0.72}, "O": {"Vzz_1e21_V_per_m2": 12.2, "asymmetry": 0.07, "isotope": "17O", "quadrupole_coupling_size_MHz": 7.58, "highest_NQR_line_MHz": 2.27}, "N1": {"Vzz_1e21_V_per_m2": -9.66, "asymmetry": 0.25, "Vzz_axis": "at 57° to its shortest bond (to C)", "isotope": "14N", "quadrupole_coupling_size_MHz": 4.77, "highest_NQR_line_MHz": 3.88}, "N2": {"Vzz_1e21_V_per_m2": -9.8, "asymmetry": 0.25, "Vzz_axis": "at 58° to its shortest bond (to C)", "isotope": "14N", "quadrupole_coupling_size_MHz": 4.84, "highest_NQR_line_MHz": 3.94}, "N3": {"Vzz_1e21_V_per_m2": 5.95, "asymmetry": 0.45, "Vzz_axis": "at 49° to its shortest bond (to C)", "isotope": "14N", "quadrupole_coupling_size_MHz": 2.94, "highest_NQR_line_MHz": 2.54}, "N4": {"Vzz_1e21_V_per_m2": 5.98, "asymmetry": 0.58, "Vzz_axis": "at 49° to its shortest bond (to C)", "isotope": "14N", "quadrupole_coupling_size_MHz": 2.96, "highest_NQR_line_MHz": 2.65}, "H1": {"Vzz_1e21_V_per_m2": 2.75, "asymmetry": 0.07, "isotope": "2H", "quadrupole_coupling_size_MHz": 0.19, "highest_NQR_line_MHz": 0.146}, "H2": {"Vzz_1e21_V_per_m2": 2.88, "asymmetry": 0.07, "isotope": "2H", "quadrupole_coupling_size_MHz": 0.199, "highest_NQR_line_MHz": 0.153}, "H3": {"Vzz_1e21_V_per_m2": 2.8, "asymmetry": 0.09, "isotope": "2H", "quadrupole_coupling_size_MHz": 0.194, "highest_NQR_line_MHz": 0.15}, "H4": {"Vzz_1e21_V_per_m2": 2.92, "asymmetry": 0.05, "isotope": "2H", "quadrupole_coupling_size_MHz": 0.202, "highest_NQR_line_MHz": 0.154}, "H5": {"Vzz_1e21_V_per_m2": 2.81, "asymmetry": 0.07, "isotope": "2H", "quadrupole_coupling_size_MHz": 0.194, "highest_NQR_line_MHz": 0.149}, "H6": {"Vzz_1e21_V_per_m2": 2.89, "asymmetry": 0.04, "isotope": "2H", "quadrupole_coupling_size_MHz": 0.2, "highest_NQR_line_MHz": 0.152}, "S": {"Vzz_1e21_V_per_m2": 3.54, "asymmetry": 0.75, "isotope": "33S", "quadrupole_coupling_size_MHz": 5.94, "highest_NQR_line_MHz": 3.24}}}, "structure": {"cell": {"a": 9.536, "b": 6.463, "c": 9.754, "beta": 108.87}, "sites": [["K", "2e", 0.1414, 0.25, 0.1311], ["C", "2e", 0.2419, 0.25, 0.53], ["C", "2e", 0.3177, 0.25, 0.6791], ["C", "2e", 0.458, 0.25, 0.4734], ["C", "2e", 0.4701, 0.25, 0.7252], ["C", "2e", 0.5114, 0.25, 0.1214], ["C", "2e", 0.5313, 0.25, 0.3625], ["C", "2e", 0.5439, 0.25, 0.6221], ["C", "2e", 0.6648, 0.25, 0.1506], ["C", "2e", 0.688, 0.25, 0.4029], ["C", "2e", 0.7018, 0.25, 0.6625], ["C", "2e", 0.7538, 0.25, 0.2936], ["C", "2e", 0.7738, 0.25, 0.5532], ["O", "4f", 0.0421, 0.0634, 0.8456], ["N", "2e", 0.309, 0.25, 0.4298], ["N", "2e", 0.4461, 0.25, 0.2229], ["N", "2e", 0.7954, 0.25, 0.7985], ["N", "2e", 0.9214, 0.25, 0.6052], ["H", "2e", 0.1217, 0.25, 0.492], ["H", "2e", 0.2558, 0.25, 0.7546], ["H", "2e", 0.4367, 0.25, 0.0101], ["H", "2e", 0.5358, 0.25, 0.8387], ["H", "2e", 0.7127, 0.25, 0.0638], ["H", "2e", 0.8734, 0.25, 0.3229], ["S", "2e", 0.9616, 0.25, 0.7813]], "relaxed_in": "r²SCAN+rVV10", "starting_structure": "a measured one from the Crystallography Open Database"}, "ground_state": {"method": "r²SCAN+rVV10", "program": "dft", "energy_above_hull_meV_per_atom": 251, "magnetic_order": "ferromagnetic", "kind_of_order_is_decided_in_this_method": false}, "notes_on_the_results": {"notes": ["By Löwdin's projections, N1's p orbital along the axis of Vzz holds 1.62 electrons, and the two across it 1.15 each on average; N2's p orbital along the axis of Vzz holds 1.62 electrons, and the two across it 1.15 each on average; N4's p orbital along the axis of Vzz holds 1.14 electrons, and the two across it 1.46 each on average. These counts move charge from anions to cations, so they compare only between sites with like neighbours, and to about 0.03 electron. In our tests such counts followed large changes of a gradient, but not always those of about 10%.", "The remaining notes are on the crystal's structure and ground state.", "The magnetic order is undecided, since no order with opposed spins was tried.", "In r²SCAN+rVV10, a gap as narrow as this crystal's is often half the real one, or less."]}, "run_times": {"this_property": ["r²SCAN+rVV10 single point with electric field gradients (52 atoms, 72 k-points, spin-polarised): 54 s on 16 vCPUs (AMD EPYC).", "r²SCAN+rVV10 single point (52 atoms, 72 k-points, spin-polarised): 94 s on 16 vCPUs (AMD EPYC).", "Together these used 39 vCPU-minutes."]}}